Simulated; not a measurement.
{"formula": "Cu3MgFe2O8", "space_group": "R-3m", "property": "lattice thermal conductivity", "of": {"temperature_K": 600}, "method": {"name": "the phonons' Boltzmann equation with three-phonon, four-phonon and isotope scattering but none by electrons or spins, and wave-like tunnelling between branches, on forces from r²SCAN+U", "program": "The DFT code, phono3py 4.13 and FourPhonon 1.3, with our own scripts for the force constants", "known_error": "In our test on six metals, against the lattice's part in published calculations that have the electrons' scattering, three came within 15% and three were about 2 to 4 times too high, and four carbides and nitrides that we checked for their high values were 4 to 9 times too high."}, "notes": ["The crystal is taken as perfectly ordered, and any mixing of its elements on one kind of site, as in a solid solution, would usually lower the conductivity, and greatly if their masses differ widely.", "The conductivity is a mean over directions, for the perfect lattice as it is at 0 K, whether or not that survives to this temperature.", "The force constants were fitted to the forces in 86 randomly displaced supercells, without the long-range forces of Born charges, which need a gap.", "The forces are those of the ferrimagnetic state that was calculated, at 0 K. Heat that the spins carry is left out, and so is their scattering of phonons. That scattering would lower the lattice's part, above all where the spins are disordered.", "The strongest bonds set the cubic forces' share, which says little of a loosely held atom.", "The carriers' medians are weighted by the heat that each mode carries, and that of the free path needn't be the product of the other two. These medians follow whichever modes still carry the heat, so more scattering can raise them.", "Branches are counted from the lowest at each wavevector.", "The phonons' mesh has 729 wavevectors, and a listed mode's share of the heat is that of all its equivalent wavevectors together. The modes nearest Γ also stand for the longer waves that the mesh misses, so their shares, and those of the lowest frequencies, depend on the mesh.", "Tunnelling between branches is in the conductivity, and is left out of the shares of the heat and of the medians.", "An element's sites are numbered in the order in which the structure lists them.", "The heat capacity and the diffusivity too are the vibrations' alone.", "The supercells' electrons are smeared by 0.2 eV, which weakens any anomaly that comes from the Fermi surface.", "Wavevectors q are in the reciprocal axes of the conventional cell.", "The remaining notes are on the crystal's structure and ground state.", "r²SCAN binds monovalent Cu in oxides too weakly against divalent Cu and the metal, by about 0.1 eV for each Cu atom in our test against measurement. So it makes Cu₂O unstable against CuO and Cu, though the real one is stable.", "r²SCAN+U can choose the wrong magnetic order, or give one to a crystal that really has none."], "caution": "Some of these results are doubtful; see the notes after them.", "structure": {"cell": {"a": 5.864, "c": 14.327}, "sites": [["Cu", "9d", 0.5, 0, 0.5], ["Mg", "3a", 0, 0, 0], ["Fe", "6c", 0, 0, 0.3794], ["O", "6c", 0, 0, 0.2479], ["O", "18h", 0.158, 0.842, 0.089]], "relaxed_in": "r²SCAN+U (U = 2.5 eV on Fe)", "starting_structure": "a calculated one, made by putting other elements into a structure from the Materials Project or the Crystallography Open Database and relaxing it with the learned potential PET-OMat"}, "values": {"conductivity_W_per_m_K": 4.9, "conductivity_by_axis_W_per_m_K": {"a": 4.8, "b": 4.8, "c": 5.3}, "isotopically_pure_conductivity_W_per_m_K": 5.0, "conductivity_in_100_nm_grains_W_per_m_K": 4.0, "conductivity_by_axis_within_one_100_nm_grain_W_per_m_K": {"a": 3.9, "b": 3.9, "c": 4.3}, "frequency_below_which_heat_is_carried_in_100_nm_grains_cm-1": {"50%": 101, "90%": 238}, "percent_of_heat_by_the_lowest_three_branches_in_100_nm_grains": 72, "lattice_thermal_diffusivity_mm2_per_s": 1.3, "isochoric_heat_capacity_MJ_per_m3_K": 3.81, "heat_carriers": {"median_free_path_nm": 16, "median_speed_km_per_s": 3.7, "median_lifetime_ps": 3.7, "percent_of_heat_capacity_that_carries_half_the_heat": 0.78}, "frequency_below_which_heat_is_carried_cm-1": {"50%": 83, "90%": 219}, "percent_of_heat_by_frequency_cm-1": {"0 to 50": 17, "50 to 100": 41, "100 to 150": 22, "150 to 200": 7, "200 to 250": 6, "250 to 300": 2, "300 to 350": 2, "over 350": 4}, "percent_of_heat_by_branch": {"1": 17, "2": 37, "3": 24, "4": 2, "5": 2, "6": 2, "7 to 42": 16}, "modes_that_carry_the_most_heat": [{"branch": 3, "at": "q = (1/9, 0, 0)", "equivalent_wavevectors": 6, "frequency_cm-1": 53, "speed_km_per_s": 7.3, "lifetime_ps": 14, "percent_of_heat": 7.1}, {"branch": 2, "at": "q = (1/9, 0, 1/3)", "equivalent_wavevectors": 6, "frequency_cm-1": 42, "speed_km_per_s": 4.1, "lifetime_ps": 27, "percent_of_heat": 4.1}, {"branch": 2, "at": "q = (1/9, 0, 0)", "equivalent_wavevectors": 6, "frequency_cm-1": 26, "speed_km_per_s": 3.7, "lifetime_ps": 29, "percent_of_heat": 3.8}, {"branch": 1, "at": "q = (0, 1/9, 1/3)", "equivalent_wavevectors": 6, "frequency_cm-1": 41, "speed_km_per_s": 4.0, "lifetime_ps": 21, "percent_of_heat": 3.1}, {"branch": 3, "at": "q = (0, 0, 1/3)", "equivalent_wavevectors": 2, "frequency_cm-1": 58, "speed_km_per_s": 7.4, "lifetime_ps": 13, "percent_of_heat": 2.9}, {"branch": 2, "at": "q = (0, 1/9, 1/3)", "equivalent_wavevectors": 6, "frequency_cm-1": 42, "speed_km_per_s": 3.9, "lifetime_ps": 17, "percent_of_heat": 2.3}, {"branch": 3, "at": "q = (1/9, 0, 1/3)", "equivalent_wavevectors": 6, "frequency_cm-1": 78, "speed_km_per_s": 7.0, "lifetime_ps": 5.1, "percent_of_heat": 2.3}, {"branch": 2, "at": "q = (1/9, 1/9, 1/3)", "equivalent_wavevectors": 12, "frequency_cm-1": 56, "speed_km_per_s": 3.7, "lifetime_ps": 8.9, "percent_of_heat": 1.9}], "heat_capacity_weighted_anharmonic_linewidth_percent_of_frequency": 5.3, "cubic_forces_at_classical_thermal_displacements_percent_of_harmonic": 28, "four_phonon_percent_of_heat_carrying_phonons_scattering": 9, "tunnelling_percent_of_conductivity": 16}, "ground_state": {"method": "r²SCAN+U", "program": "dft", "energy_above_hull_meV_per_atom": 21, "magnetic_order": "ferrimagnetic"}, "notes_on_the_results": {"notes": ["In r²SCAN+U the crystal has no gap, or one of under 0.1 eV. Heat that electrons carry, which is most of a good metal's, is left out, and so is their scattering of phonons. In our test, InAs, InSb and black phosphorus, whose calculated gaps are under 0.1 eV, came within 13% of their measured conductivities. Cu, TiC and θ-TaN came within 15% of the lattice's part in published calculations that have that scattering, but W was 4 times as high. Al was about 2 to 3.5 times as high as published even without it. TiN, HfN, TaC and NbC, which were checked for their high values, were 4 to 9 times as high as published lattice parts.", "The conductivity would be 8% higher without four-phonon scattering, and 1% lower in the relaxation-time approximation.", "Our own correction for the longest sound waves, which phono3py's mesh samples poorly, gives 11% of the conductivity.", "The grains' walls are taken to scatter every phonon. The conductivity in grains includes 0.81 W/(m K) of tunnelling, which was calculated again with the walls' scattering added to the modes' widths. The values by axis within one grain include tunnelling.", "Tunnelling isn't calculated again for the mean values without four-phonon scattering and with one isotope of each element, but is held at 0.81 W/(m K).", "By the fitted force constants, the lowest optical mode at Γ is 160 cm⁻¹, moving the atoms mostly perpendicular to c, with 50% of its kinetic energy on O (31% on O1 and 19% on O2) and 50% on Fe; and the lowest mode of the waves that double the cell, at q = (1/2, 0, 1/2), is 96 cm⁻¹, moving the atoms mostly perpendicular to c, with 45% of its kinetic energy on Cu, 30% on O (20% on O2) and 17% on Fe. A mode can be low because its atoms are heavy, so these shares needn't show which atom is held most loosely.", "At 600 K its phonons are strongly damped. Heat then also shifts their frequencies, which is left out, and can change the value by a third or more.", "A separate calculation of its harmonic spectrum, by frozen waves, found no imaginary mode at its own wavevectors.", "The remaining notes are on the crystal's structure and ground state.", "The crystal comes out as a metal with its U, which suits insulators: a U favours moments, and an order of charges or orbitals that would open a gap can be missed."]}, "run_times": {"this_property": ["Drawing of randomly displaced supercells: 2 s on 4 vCPUs (AMD EPYC).", "r²SCAN+U single point, 90 runs (spin-polarised): from 39 s (42 atoms, 45 k-points) to 3.0 min (70 atoms, 72 k-points) on 16 vCPUs, summing to 2.0 h.", "phono3py and FourPhonon, phonon Boltzmann transport with three-phonon scattering and randomly sampled four-phonon processes, after a fit of force constants to given forces (14 atoms, 729 three-phonon q-points): 5.5 min on 16 vCPUs (AMD EPYC).", "Together these used 33 vCPU-hours."]}}